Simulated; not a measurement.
{"property": "binding energies and charge levels of a defect pair", "host": "α-Al₂O₃", "formula": "Al2O3", "space_group": "R-3c", "defect": "Mg on a site of Al next to Zn on a site of Al", "symbol": "Mg_Al–Zn_Al", "method": "The defects' values and the gaps are calculated by DFT, and not measured. The main ones are the hybrid HSE06's, with PBE0's and r²SCAN's beside them where those were obtained. The program is the DFT code, a plane-wave PAW code, at 420 eV, with one mean-value k-point in each supercell. In every functional the cell is held at r²SCAN's lattice, and the host's sites and the distances between them are r²SCAN's. At each charge r²SCAN relaxed many starts in the small cell (sites, bonds made or broken, spins and random moves), and the best of those in the main cell. HSE06 then relaxed the best few at the charges that might be stable, with further starts where a carrier might settle on one atom. PBE0, whose gap is wider, relaxed HSE06's lowest states again. Charged cells have Kumagai and Oba's correction (Phys. Rev. B 89, 195205), by our own code, with the static permittivity. Band edges are the perfect crystal's in the same functional, a hybrid's from a coarse mesh plus r²SCAN's change to a fine one, and they aren't shifted to the measured gap. As a check of the size, r²SCAN's lowest structures were relaxed again in the large cell. There is no spin–orbit coupling, dispersion term or vibrational energy. Each run's spin is collinear and fixed. Open shells with no net spin were tried only on dangling bonds in a covalent crystal, or where some moments had turned over by themselves. Holes on separate anions were mostly tried only with parallel spins, so their net spin is undecided.", "known_error": "Against 60 measured levels of pairs, most of them in Si and none a deep one in an oxide, this method's HSE06 missed by 0.09 eV on average and by at most 0.42, so close levels or spins may be in the wrong order, and 14 of the 60 came out metastable or at or beyond a band's edge. Against 18 measured binding energies HSE06 missed by 0.21 eV on average and by at most 0.74, nearly always binding too strongly. Other functionals' values weren't checked against measurements. Levels in wide-gap oxides and nitrides are probably less sure, since they move with the share of exact exchange. The large cell moved about 95% of r²SCAN's levels and bindings by 0.09 eV or less, though it tends to move a layered host's further. Searching 61 defects again, with three times the random moves, found a lower state in HSE06 for 5 of them, by 0.2 to 0.5 eV, and at 7 of 183 stable charges.", "definitions": "The two parts are nearest neighbours of their kinds of site, and an interstitial lies beside its partner or on an atom beside it. A binding energy is the separate parts' energy less the pair's, so it's positive where they attract. At a fixed charge the parts share it in the cheapest way that their counted states allow, which may leave a hole (h⁺) or an electron (e⁻) to the crystal. At a given Fermi level each has its own stable charge, and electrons come and go at that level. A neutral defect is the lowest of its neutral state and its charged ones with their carriers given to the crystal, at the band's edge or self-trapped. Each charge has the lowest sites, shape and spin that were found for it, so a level may join states on unlike sites. Levels are thermodynamic. Stable charges, structures and unlabelled values are HSE06's. A level at or just beyond an edge is of a localised state, and may lie inside the real gap, above all where HSE06's is too narrow. Another functional's values are for the same charges, from its own valence band, and may lie outside its own gap. They're left out where no such state was obtained in it, or its lowest isn't counted. A state isn't counted if a carrier has over 30% of its weight spread on the far half of the atoms, so shallow, hydrogen-like levels are missing, and such a donor or acceptor shows as charged across the gap. Nor is one in which the host breaks down at an extreme charge, by joining its anions with more holes than the parts bring or by further atoms leaving their sites, though most that have a milder charge's shape do count, as do most pairs with v_O at +2. Such states weren't searched in full. A state's energy is its cell's less the perfect cell's, with its electrons exchanged at the valence band's top and no reservoir for its atoms. Its nearest atoms are in Å from its middle. An atom's moment is the spin in its share of the cell, which can be a neighbour's dangling bond's. A small v is a vacancy.", "notes_with_values_in_HSE06_unless_they_name_another_method": [], "band_gap_eV": {"HSE06": 8.11, "PBE0": 8.86, "r2SCAN": 7.14}, "binding_energies": {"at_fixed_charge": [{"reaction": "Mg_Al(0) + Zn_Al(+1) → Mg_Al–Zn_Al(+1)", "binding_eV": {"HSE06": 0.25, "PBE0": 0.28, "r2SCAN": 0.13, "r2SCAN_in_the_large_cell": 0.16}}, {"reaction": "Mg_Al(0) + Zn_Al(0) → Mg_Al–Zn_Al(0)", "binding_eV": {"HSE06": 0.42, "PBE0": 0.41, "r2SCAN": 0.46, "r2SCAN_in_the_large_cell": 0.48}}, {"reaction": "Mg_Al(-1) + Zn_Al(0) → Mg_Al–Zn_Al(-1)", "binding_eV": {"HSE06": 0.17, "PBE0": 0.18, "r2SCAN": 0.1, "r2SCAN_in_the_large_cell": 0.1}}, {"reaction": "Mg_Al(-1) + Zn_Al(-1) → Mg_Al–Zn_Al(-2)", "binding_eV": {"HSE06": -0.46, "PBE0": -0.46, "r2SCAN": -0.46, "r2SCAN_in_the_large_cell": -0.45}}], "by_fermi_level_in_HSE06": [{"fermi_level": "the valence band's top", "reaction": "Mg_Al(+1) + Zn_Al(+1) + e⁻ → Mg_Al–Zn_Al(+1)", "binding_eV": {"HSE06": -0.03}}, {"fermi_level": "mid-gap", "reaction": "Mg_Al(-1) + Zn_Al(-1) → Mg_Al–Zn_Al(-2)", "binding_eV": {"HSE06": -0.46}}, {"fermi_level": "the conduction band's bottom", "reaction": "Mg_Al(-1) + Zn_Al(-1) → Mg_Al–Zn_Al(-2)", "binding_eV": {"HSE06": -0.46}}], "between_neutral_defects_in_HSE06": {"binding_eV": {"HSE06": 0.42}, "with_their_carriers_in_the_crystal": []}, "further_apart_in_r2SCAN": {"charge": -2, "about": "Some pairings beyond nearest neighbours, on the nearest pair's kinds of site, each relaxed once at its spin, with no search. A negative energy means that it's bound more strongly.", "pairings": [{"sites_apart_Å": 3.85, "energy_above_the_nearest_pair_eV": {"r2SCAN": -0.18}}]}}, "stable_charges_in_HSE06": [1, 0, -1, -2], "charge_transition_levels": [{"transition": "(+1/0)", "above_valence_band_eV": {"HSE06": 0.4, "PBE0": 0.78, "r2SCAN": -0.09, "r2SCAN_in_the_large_cell": -0.07}, "below_conduction_band_in_HSE06_eV": 7.71}, {"transition": "(0/-1)", "above_valence_band_eV": {"HSE06": 0.93, "PBE0": 1.29, "r2SCAN": 0.57, "r2SCAN_in_the_large_cell": 0.58}, "below_conduction_band_in_HSE06_eV": 7.18}, {"transition": "(-1/-2)", "above_valence_band_eV": {"HSE06": 1.65, "PBE0": 2.02, "r2SCAN": 1.31, "r2SCAN_in_the_large_cell": 1.31}, "below_conduction_band_in_HSE06_eV": 6.46}], "parts_alone": {"Mg_Al": {"stable_charges_in_HSE06": [1, 0, -1], "charge_transition_levels": [{"transition": "(+1/0)", "above_valence_band_eV": {"HSE06": 0.28, "PBE0": 0.66}, "below_conduction_band_in_HSE06_eV": 7.82}, {"transition": "(0/-1)", "above_valence_band_eV": {"HSE06": 0.69, "PBE0": 1.06, "r2SCAN": 0.21, "r2SCAN_in_the_large_cell": 0.2}, "below_conduction_band_in_HSE06_eV": 7.42}]}, "Zn_Al": {"stable_charges_in_HSE06": [1, 0, -1], "charge_transition_levels": [{"transition": "(+1/0)", "above_valence_band_eV": {"HSE06": 0.56, "PBE0": 0.92, "r2SCAN": 0.24, "r2SCAN_in_the_large_cell": 0.25}, "below_conduction_band_in_HSE06_eV": 7.55}, {"transition": "(0/-1)", "above_valence_band_eV": {"HSE06": 1.02, "PBE0": 1.38, "r2SCAN": 0.76, "r2SCAN_in_the_large_cell": 0.77}, "below_conduction_band_in_HSE06_eV": 7.09}]}}, "states": [{"method": "HSE06", "charge": 2, "stable_for_fermi_levels_eV": null, "net_spin_μB": 4, "structure": "One Mg lies on a 6-fold site of Al, with 6 O at 1.93 to 2.14 Å. One Zn lies on a 6-fold site of Al, with 6 O at 1.90 to 2.28 Å. Those two atoms are 3.47 Å apart. Its largest moments, in μB, are 0.71 on O, 0.65 on O, 0.55 on O, 0.36 on O, 0.35 on O and 0.21 on O.", "energy_eV": {"HSE06": -4156.595}, "of_which_Kumagai_Oba_correction_eV": 0.656}, {"method": "HSE06", "charge": 1, "stable_for_fermi_levels_eV": [0.0, 0.4], "net_spin_μB": 3, "structure": "One Mg lies on a 6-fold site of Al, with 6 O at 1.93 to 2.33 Å. One Zn lies on a 6-fold site of Al, with 6 O at 1.90 to 2.30 Å. Those two atoms are 3.41 Å apart. Its largest moments, in μB, are 0.72 on O, 0.66 on O, 0.34 on O, 0.26 on O, 0.17 on O and 0.15 on Zn.", "energy_eV": {"HSE06": -4156.691}, "of_which_Kumagai_Oba_correction_eV": 0.18, "nearest_atoms": ["Mg -1.16 0.65 -1.07", "Zn 1.16 -0.65 1.07", "O 2.91 -0.81 1.80", "O 0.21 -2.16 1.82", "O 0.36 0.94 1.82", "O -0.47 2.31 -0.34", "O -2.96 0.60 -0.36", "O -0.17 -0.89 -0.38", "O 0.24 0.69 -2.59", "O 1.86 0.60 -0.42", "O -1.97 -0.56 -2.57", "O 2.03 -2.05 -0.54", "O -2.00 2.12 -2.66"], "next_state_found": {"method": "HSE06", "higher_by_eV": {"HSE06": 0.02}, "net_spin_μB": 3, "structure": "One Mg lies on a 6-fold site of Al, with 6 O at 1.90 to 2.25 Å. One Zn lies on a 6-fold site of Al, with 6 O at 1.91 to 2.27 Å. Those two atoms are 2.86 Å apart. Its largest moments, in μB, are 0.70 on O, 0.60 on O, 0.33 on O, 0.25 on O, 0.22 on O and 0.17 on O."}}, {"method": "HSE06", "charge": 0, "stable_for_fermi_levels_eV": [0.4, 0.93], "net_spin_μB": 2, "structure": "One Mg lies on a 6-fold site of Al, with 6 O at 1.93 to 2.07 Å. One Zn lies on a 6-fold site of Al, with 6 O at 1.92 to 2.24 Å. Those two atoms are 2.90 Å apart. Its largest moments, in μB, are 0.66 on O, 0.35 on O, 0.17 on O, 0.16 on O, 0.16 on O and 0.14 on Zn.", "energy_eV": {"HSE06": -4156.294}, "of_which_Kumagai_Oba_correction_eV": 0, "nearest_atoms": ["Mg -1.23 -0.70 -0.30", "Zn 1.23 0.70 0.30", "O 2.97 0.58 1.10", "O 0.39 2.26 1.05", "O -2.97 -0.53 -1.13", "O 0.26 -0.75 1.12", "O -0.42 -2.25 -1.13", "O -0.32 0.76 -1.31", "O -1.92 -1.98 1.14", "O 1.94 -0.56 -1.15", "O -1.95 0.62 1.12", "O 1.89 2.01 -1.17"], "next_state_found": {"method": "HSE06", "higher_by_eV": {"HSE06": 0.17}, "net_spin_μB": 2, "structure": "One Mg lies on a 6-fold site of Al, with 6 O at 1.94 to 2.10 Å. One Zn lies on a 6-fold site of Al, with 6 O at 1.93 to 2.08 Å. Those two atoms are 3.24 Å apart. Its largest moments, in μB, are 0.38 on O, 0.35 on O, 0.29 on O, 0.20 on O, 0.19 on Zn and 0.16 on O."}}, {"method": "HSE06", "charge": -1, "stable_for_fermi_levels_eV": [0.93, 1.65], "net_spin_μB": 1, "structure": "One Mg lies on a 6-fold site of Al, with 6 O at 1.93 to 2.09 Å. One Zn lies on a 6-fold site of Al, with 6 O at 1.92 to 2.13 Å. Those two atoms are 3.58 Å apart. Its largest moments, in μB, are 0.54 on O and 0.10 on Zn.", "energy_eV": {"HSE06": -4155.365}, "of_which_Kumagai_Oba_correction_eV": 0.127, "nearest_atoms": ["Mg -1.20 0.72 -1.11", "Zn 1.20 -0.72 1.11", "O 2.96 -0.83 1.88", "O -0.42 2.28 -0.28", "O -2.95 0.54 -0.27", "O 0.19 -2.19 1.89", "O 0.40 0.89 1.86", "O -0.26 -0.85 -0.36", "O -1.92 1.99 -2.54", "O -1.94 -0.63 -2.51", "O 0.32 0.65 -2.55", "O 1.98 -2.00 -0.40", "O 1.91 0.61 -0.40"], "next_state_found": {"method": "HSE06", "higher_by_eV": {"HSE06": 0.05}, "net_spin_μB": 1, "structure": "One Zn lies on a 6-fold site of Al, with 6 O at 1.90 to 2.28 Å. One Mg lies on a 6-fold site of Al, with 6 O at 1.95 to 2.07 Å. Those two atoms are 2.86 Å apart. Its largest moments, in μB, are 0.69 on O."}}, {"method": "HSE06", "charge": -2, "stable_for_fermi_levels_eV": [1.65, 8.11], "net_spin_μB": 0, "structure": "One Mg lies on a 6-fold site of Al, with 6 O at 1.95 to 2.11 Å. One Zn lies on a 6-fold site of Al, with 6 O at 1.90 to 2.21 Å. Those two atoms are 3.43 Å apart.", "energy_eV": {"HSE06": -4153.718}, "of_which_Kumagai_Oba_correction_eV": 0.596, "nearest_atoms": ["Mg 1.19 -0.69 1.02", "Zn -1.19 0.69 -1.02", "O -0.23 -0.83 -0.40", "O -0.41 2.33 -0.33", "O -3.00 0.58 -0.33", "O 2.95 -0.81 1.84", "O 0.19 -2.16 1.86", "O 0.41 0.92 1.83", "O 1.92 0.64 -0.42", "O 1.99 -1.99 -0.43", "O 0.32 0.67 -2.62", "O -1.94 2.03 -2.60", "O -1.99 -0.61 -2.63"], "next_state_found": {"method": "HSE06", "higher_by_eV": {"HSE06": 0.05}, "net_spin_μB": 0, "structure": "One Zn lies on a 6-fold site of Al, with 6 O at 1.91 to 2.23 Å. One Mg lies on a 6-fold site of Al, with 6 O at 1.92 to 2.14 Å. Those two atoms are 2.76 Å apart."}}], "search": {"charges_tried": [-4, -3, -2, -1, 0, 1, 2], "r2SCAN_relaxations_in_the_small_cell": 388, "r2SCAN_relaxations_in_the_main_cell": 47, "HSE06_relaxations": 33}, "host_crystal": {"lattice": "relaxed in r²SCAN", "primitive_cell_Å": ["-4.7587 0.0000 0.0000", "2.3794 -4.1212 0.0000", "-2.3794 1.3737 4.3315"], "atoms_Å": ["Al -4.7587 0.0000 1.9243", "Al 0.0000 -2.7474 2.4072", "Al -2.3794 -1.3737 0.2415", "Al -2.3794 -1.3737 4.0901", "O -3.3008 0.0000 3.2487", "O -1.4579 -2.7474 1.0829", "O -3.1083 -2.8586 3.2487", "O -1.6504 0.1112 1.0829", "O -0.7289 -1.2626 3.2487", "O -4.0298 -1.4849 1.0829"], "static_permittivity_in_r2SCAN_xx_yy_zz": [9.3, 9.3, 11.3], "supercells": {"small": {"atoms": 80, "nearest_image_Å": 9.5}, "main": {"atoms": 190, "nearest_image_Å": 12.7, "matrix": [[-2, -3, -1], [0, 2, -1], [3, 0, -1]], "k_point": [0.23, -0.23, -0.25]}, "large": {"atoms": 380, "nearest_image_Å": 16.1}}}, "run_times": ["search of many r²SCAN relaxations, four at a time, in the small cell, 9 runs (80 atoms): 472 to 1,154 s each on 16 vCPUs (AMD EPYC, Intel Xeon).", "r²SCAN relaxation, in the main cell, 49 runs: 32 to 221 s each on 8 vCPUs (AMD EPYC, Intel Xeon).", "HSE06 band edges, in the primitive cell (10 atoms): 9 s on 32 vCPUs (AMD EPYC).", "r²SCAN band edges, in the primitive cell, 2 runs (10 atoms): 8 to 29 s each on 32 vCPUs (AMD EPYC).", "HSE06 relaxation, in the main cell, 34 runs: 5 to 23 s each on one H100.", "r²SCAN relaxation, in the large cell: 32 s on 32 vCPUs (AMD EPYC).", "r²SCAN relaxation, in the large cell, 5 runs: 6 to 9 s each on one H100.", "PBE0 relaxation, in the main cell, 6 runs: 5 to 12 s each on one H100.", "PBE0 band edges, in the primitive cell (10 atoms): 10 s on 32 vCPUs (AMD EPYC)."]}